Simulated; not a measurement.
{"formula": "GaCrWO6", "space_group": "P4_2nm", "property": "orbital make-up of the electronic states", "method": {"name": "r²SCAN+U (U = 1 eV on Cr and 3 eV on W), with Löwdin's projections of the states", "program": "our DFT code", "known_error": "In our tests on eleven compounds of Cr to Ni, VASP's U, which acts on other orbitals than our DFT code's, gave the d states 1 to 9 points more of the valence edge, in one made the lowest empty state another band's, and moved the d states' centre up by up to 0.4 eV and the anion's p down by up to 0.6 in the five where those were compared, while another choice of orbitals often changes a share by 10 to 60% of itself."}, "notes": ["Our DFT code projects the states on free atoms' orbitals, made orthogonal by Löwdin's method, and our own script averages over energy, so counts and shares are approximate.", "A shell's centre is the mean energy of the middle 80% of its filled states, over all its element's atoms, and its marks are the means around their 10% and 90% points. Its count includes its share of the bonds, so a formally empty shell has one too.", "What a shell has below the lowest energy that is counted, as in the 2s bands of N, O and F, is left out, so its count can be short.", "Energies are from the valence-band top, and states are counted down to −12 eV, or −17 for Ga 4s. A shell may have gaps between its marks, so its centre is a mean and needn't be a level. Weight in a distant band can pull a mark far out, and the centre too.", "The U lowers the filled states of the shell that it acts on and raises the empty ones, so these figures depend on its size.", "The shares of the highest filled and the lowest empty state are means over any states that are degenerate with them. Those within 0.3 eV can differ, since a flatter band nearby can outweigh that state.", "The rest of the states lies in shells that aren't named, such as most elements' outer s, or in no orbital, as between the atoms. Most metals' empty p shells aren't projected on, so their neighbours' counts and shares take in part of that weight.", "These states are calculated without spin–orbit coupling, which would split W 5d.", "The remaining notes are on the crystal's structure and ground state.", "In our tests on oxides, the gap in r²SCAN with a U missed measured ones by 0.5 eV on average, and was about as often too wide as too narrow.", "r²SCAN+U can choose the wrong magnetic order, or give one to a crystal that really has none."], "values": {"filled_shells": {"Ga 4s": {"electrons_per_atom": 0.5, "centre_eV": -6.8, "lower_mark_eV": -7.7, "upper_mark_eV": -3.1}, "Ga 4p": {"electrons_per_atom": 0.7, "centre_eV": -4.96, "lower_mark_eV": -6.6, "upper_mark_eV": -2.3}, "Cr 3d": {"electrons_per_atom": 4.0, "centre_eV": -2.12, "lower_mark_eV": -5.4, "upper_mark_eV": -0.2}, "W 5d": {"electrons_per_atom": 2.9, "centre_eV": -5.11, "lower_mark_eV": -6.9, "upper_mark_eV": -2.7}, "O 2p": {"electrons_per_atom": 4.9, "centre_eV": -3.42, "lower_mark_eV": -6.2, "upper_mark_eV": -1.3}}, "shares_within_0.3_eV_of_the_valence_band_top_percent": {"Cr 3d": 52, "O 2p": 42, "W 5d": 3, "the rest": 2}, "shares_within_0.3_eV_of_the_conduction_band_bottom_percent": {"W 5d": 60, "O 2p": 15, "Cr 3d": 14, "Ga 4s": 7, "Ga 4p": 1, "the rest": 3}, "shares_of_the_highest_filled_state_percent": {"Cr 3d": 49, "O 2p": 47, "W 5d": 2, "the rest": 2}, "shares_of_the_lowest_empty_state_percent": {"W 5d": 57, "Cr 3d": 22, "O 2p": 12, "Ga 4s": 5, "the rest": 3}}, "structure": {"cell": {"a": 4.581, "c": 8.903}, "sites": [["Ga", "2a", 0, 0, 0], ["Cr", "2a", 0, 0, 0.3296], ["W", "2a", 0, 0, 0.6637], ["O", "4c", 0.1945, 0.1945, 0.8259], ["O", "4c", 0.1959, 0.1959, 0.5044], ["O", "4c", 0.2007, 0.2007, 0.1639]], "relaxed_in": "r²SCAN+U (U = 1 eV on Cr and 3 eV on W)", "starting_structure": "a calculated one from the Alexandria database"}, "ground_state": {"method": "r²SCAN+U", "program": "our DFT code", "energy_above_hull_meV_per_atom": 17, "magnetic_order": "antiferromagnetic"}, "run_times": {"this_property": ["Our DFT code, r²SCAN+U single point with density of states (36 atoms, 4×4×4 k-mesh, 9×9×9 k-mesh for the density of states, spin-polarised): 2.6 min on 16 vCPUs (AMD EPYC)."]}}